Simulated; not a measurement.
{"formula": "DyIrSi3", "space_group": "I4mm", "property": "Bader charges", "method": {"name": "r²SCAN, with Bader's analysis of the density", "program": "our DFT code", "known_error": "In our tests on ten compounds of lanthanides with 4f in the core, our DFT code's charge on the lanthanide was 0.03 to 0.08 e higher than VASP's, and no other element's differed by more."}, "notes": ["Sites are numbered by element in the order of the structure's list, and are given only where an element's atoms differ by 0.05 e or more.", "A Bader charge is not an oxidation state: in a salt it's usually smaller, and in an alloy it also counts how the atoms share the space.", "Our own script averages the atoms' charges, and gives any maximum of the density on a bond between two like atoms of a non-metal or metalloid to those atoms.", "Electrons between the atoms, as in an electride, count as an atom's unless the density has a maximum there.", "The values leave out spin–orbit coupling.", "The remaining notes are on the crystal's structure and ground state.", "A real form can lie above another if it is made at high pressure or temperature. DFT can also misrank two forms, as r²SCAN puts rutile above anatase, and hcp Co above bcc.", "Dy is calculated as trivalent, with its 4f electrons held in the core, so their moment and levels are left out. Its PAW file is pslibrary's, regenerated with an added f projector that was set by agreement with VASP.", "The ground state's values with spin–orbit coupling are our DFT code's without it, plus the changes that VASP finds in r²SCAN, since our DFT code can't add it with our PAW files that hold 4f electrons in the core."], "structure": {"cell": {"a": 4.166, "c": 9.775}, "sites": [["Dy", "2a", 0, 0, 0], ["Ir", "2a", 0, 0, 0.3449], ["Si", "2a", 0, 0, 0.5822], ["Si", "4b", 0, 0.5, 0.2323]], "relaxed_in": "r²SCAN", "starting_structure": "a calculated one from the Materials Project"}, "values": {"mean_charges_e": {"Dy": 1.69, "Ir": -2.72, "Si": 0.34}, "charges_of_unlike_sites_e": {"Si1": -0.18, "Si2": 0.61}, "mean_basin_volumes_Å3": {"Dy": 16.0, "Ir": 26.3, "Si": 14.2}}, "ground_state": {"method": "r²SCAN", "program": "our DFT code", "energy_above_hull_meV_per_atom": 25, "magnetic_order_without_4f_moments": "none"}, "notes_on_the_results": {"notes": ["The remaining notes are on the crystal's structure and ground state.", "The crystal lies 25 meV per atom above another structure of this formula, one from our own calculations in space group P-6m2."]}, "run_times": {"this_property": ["Our DFT code, r²SCAN single point with Bader charges (5 atoms, 1,125 k-points): 24 s on 4 vCPUs (AMD EPYC)."]}}